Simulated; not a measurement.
{"formula": "SrGdAuTe2Se", "space_group": "Cmcm", "property": "orbital make-up of the electronic states", "method": {"name": "r²SCAN+rVV10, with Löwdin's projections of the states", "program": "our DFT code", "known_error": "In our tests on 61 crystals, our DFT code and VASP agreed within 0.05 eV on a centre and 1 point on a share nine times in ten, but another choice of orbitals often changes a share by 10 to 60% of itself, and typically moves a centre by 0.1 eV, or by 0.3 for an early metal's d and 0.7 for a metal's p."}, "notes": ["Our DFT code projects the states on free atoms' orbitals, made orthogonal by Löwdin's method, and our own script averages over energy, so counts and shares are approximate.", "A shell's centre is the mean energy of the middle 80% of its filled states, over all its element's atoms, and its marks are the means around their 10% and 90% points. Its count includes its share of the bonds, so a formally empty shell has one too.", "r²SCAN puts Gd's filled 4f states about 3 eV too high, and its empty ones too low.", "Energies are from the valence-band top, and states are counted down to −12 eV, or −17 for Gd 5d, Te 5s, Te 5p and Se 4p. A shell may have gaps between its marks, so its centre is a mean and needn't be a level. Weight in a distant band can pull a mark far out, and the centre too.", "The shares of the highest filled and the lowest empty state are means over any states that are degenerate with them. Those within 0.3 eV can differ, since a flatter band nearby can outweigh that state.", "The rest of the states lies in shells that aren't named, such as most elements' outer s, or in no orbital, as between the atoms. Most metals' empty p shells aren't projected on, so their neighbours' counts and shares take in part of that weight.", "The empty d shell of Sr is projected on for the shares, and not for the counts.", "The d shells of Sr and Gd are wide enough to take in part of the neighbours' states, so their weight in the filled states can be too high.", "The remaining notes are on the crystal's structure and ground state.", "Without spin–orbit coupling, a narrow gap in r²SCAN+rVV10 of a compound of Sb, Te, Hg or Tl can be too wide as well as too narrow.", "With spin–orbit coupling a gap in r²SCAN+rVV10 is usually too narrow, so it needn't be nearer the real one than the gap without.", "r²SCAN+rVV10 can choose the wrong magnetic order, or give one to a crystal that really has none."], "caution": "The crystal's structure or ground state is in some doubt; see the notes after the results.", "structure": {"cell": {"a": 4.339, "b": 14.531, "c": 10.819}, "sites": [["Sr", "4c", 0, 0.2613, 0.25], ["Gd", "4a", 0, 0, 0], ["Au", "4c", 0, 0.5262, 0.25], ["Te", "8f", 0, 0.3516, 0.5574], ["Se", "4c", 0, 0.9182, 0.25]], "relaxed_in": "r²SCAN+rVV10", "starting_structure": "a calculated one from the Open Quantum Materials Database"}, "values": {"filled_shells": {"Gd 5d": {"electrons_per_atom": 2.0, "centre_eV": null, "lower_mark_eV": null, "upper_mark_eV": -1.2}, "Gd 4f": {"electrons_per_atom": 7.1, "centre_eV": -5.57, "lower_mark_eV": -5.6, "upper_mark_eV": -5.5}, "Au 5d": {"electrons_per_atom": 9.7, "centre_eV": -4.21, "lower_mark_eV": -5.2, "upper_mark_eV": -1.8}, "Te 5s": {"electrons_per_atom": 1.8, "centre_eV": -11.09, "lower_mark_eV": -11.5, "upper_mark_eV": -8.6}, "Te 5p": {"electrons_per_atom": 4.8, "centre_eV": -2.48, "lower_mark_eV": -4.8, "upper_mark_eV": -0.9}, "Se 4p": {"electrons_per_atom": 4.9, "centre_eV": -3.28, "lower_mark_eV": -5.4, "upper_mark_eV": -1.1}}, "shares_within_0.3_eV_of_the_valence_band_top_percent": {"Te 5p": 53, "Se 4p": 22, "Au 5d": 14, "Gd 4f": 3, "Gd 5d": 3, "Sr 4d": 1, "the rest": 3}, "shares_within_0.3_eV_of_the_conduction_band_bottom_percent": {"Gd 5d": 53, "Gd 4f": 12, "Sr 4d": 10, "Te 5p": 7, "Se 4p": 2, "Au 5d": 2, "Te 5s": 1, "the rest": 12}, "shares_of_the_highest_filled_state_percent": {"Te 5p": 55, "Se 4p": 26, "Au 5d": 15, "Gd 4f": 4, "the rest": 1}, "shares_of_the_lowest_empty_state_percent": {"Gd 5d": 62, "Sr 4d": 15, "Te 5p": 4, "Au 5d": 4, "Se 4p": 3, "Gd 4f": 2, "Te 5s": 1, "the rest": 10}}, "ground_state": {"method": "r²SCAN+rVV10", "program": "our DFT code", "energy_above_hull_meV_per_atom": 54, "magnetic_order": "antiferromagnetic", "kind_of_order_is_decided_in_this_method": false}, "notes_on_the_results": {"notes": ["Part of Gd 5d lies far down, among the s bands, which pull its lower mark down to −9.9 eV, and can pull its centre too, which comes out at −3.34 eV, so neither is given as a value.", "These states are calculated without spin–orbit coupling, which would split Au 5d, Gd 4f, Se 4p and Te 5p.", "The remaining notes are on the crystal's structure and ground state.", "The magnetic order is undecided, since the lowest states are too close to rank with confidence.", "The gap depends on the order: in r²SCAN+rVV10 and on the same k-points, another state, with a net moment of 7.0 μB per formula unit, has a gap that is 0.20 eV narrower."]}, "run_times": {"this_property": ["Our DFT code, r²SCAN+rVV10 single point with density of states, 2 runs (12 atoms, 108 k-points, 845-point k-mesh for the density of states, spin-polarised): 1.8 to 4.2 min each on 16 vCPUs.", "Of these, the runs added for the analysis of the shells (methods run: r²SCAN+rVV10) used 67 vCPU-minutes.", "Of these, the runs added for the analysis of the band edges (methods run: r²SCAN+rVV10) used 29 vCPU-minutes.", "A calculation may also rest on runs that weren't added for it."]}}